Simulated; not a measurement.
{"material": "amorphous SiO₂/largely crystalline HfO₂ with an oxide layer of 50% B and 50% Sc, at 10.9×10¹⁴ cations/cm²", "family": "thinner and thicker dipole layers between amorphous silica and largely crystalline hafnia", "design": {"dopant": "Sc", "codopant": "B", "share": 50, "cations": 12}, "added_cations_1e14_per_cm2": {"B": 5.44, "Sc": 5.44}, "method": "Learned potentials made this structure. NEP89 quenched the two films, and PET-MAD relaxed them, and then, with every mass set to 25 u, melted the middle of the stack at 5000 K, held it at 3200 K for 4.5 ps, cooled it to 1400 K in 9 ps and then to 100 K, and relaxed it. r²SCAN at 500 eV (PAW, Γ point, dipole correction) then relaxed it for up to 12 steps, towards 0.12 eV/Å. Atoms tagged 0 stayed where the potentials put them, and those tagged 2 moved as one body. The undoped stacks' and crystalline oxides' values were calculated beforehand in the DFT code, with the same PAW files. A threshold shift is the vacuum step of a blank, which is the same stack with a layer of HfO₂, less this stack's. The blank's layer has as many cations as this one. What HSE06 adds to the blank is taken from a blank with eight. No cell was tested for whether bonds still join the silica to the hafnia.", "check_against_measurements": "At this dose the method failed its check. With La, Al and Y, mean shifts from the blank were 0.37 V off, where predicting no shift gives 0.29, though the three came out in the measured order. From the stack with no layer, which wasn't the check's zero, they were 0.20 V off. The measured values were interpolated or scaled from other doses, and the other elements and quantities are unchecked at this one. No measured shift was compared for B. Measured with Sc alone, in other stacks: −0.05 V for a whole film of its oxide, with fixed charge taken out (Adachi et al., ECS Transactions 11(4), 157, 2007).", "limits": "There is no silicon channel, gate metal or fixed charge, and the layer was put at the interface by hand. The potentials have no explicit long-range electrostatics. PET-MAD's energies favour large dipoles more than r²SCAN's do, so it probably exaggerates differences between layers. The slab's free faces can set its gap. The melt's height is fixed by an assumed volume for each oxide, which the added thickness mostly repeats.", "note": "This is one small glass. Its step scatters from glass to glass by 0.6 to 1.2 V, depending on the layer, so only the mean of many is a prediction. A state's shares are as the DFT code divides it among the atoms, and another division would give other shares.", "zero_of_the_shifts": "The blank only adds HfO₂ to HfO₂, which should shift nothing, yet its vacuum step lies 0.41 ± 0.05 V from that of the stack with no layer, for an unknown cause. So the zero of these shifts is unsure by about that much, and those from the blank were mostly more negative than the measured ones. This layer's mean shift is negative from the blank and positive from the stack with no layer, so the calculation doesn't show which way it moves a threshold.", "threshold_shift_of_all_cells_V": {"mean": -0.246, "standard_error": 0.081, "cells": 127, "mean_from_the_stack_with_no_layer": 0.161}, "r2SCAN": {"vacuum_step_hafnia_less_silica_eV": -1.613, "slab_gap_eV": 3.856, "highest_filled_state_shares": {"Si": 0.0, "O": 0.91, "Hf": 0.0, "Sc": 0.06, "B": 0.02}, "lowest_empty_state_shares": {"Si": 0.0, "O": 0.39, "Hf": 0.6, "Sc": 0.0, "B": 0.0}, "threshold_shift_V": -0.38, "largest_force_left_eV_per_angstrom": 0.052, "dopants": {"B": {"effective_coordination_number": 3.13, "oxygen_bond_angstrom": 1.391, "share_of_its_oxygens_on_Si": 0.32, "share_of_its_oxygens_on_Hf": 0.42}, "Sc": {"effective_coordination_number": 5.28, "oxygen_bond_angstrom": 2.087, "share_of_its_oxygens_on_Si": 0.21, "share_of_its_oxygens_on_Hf": 0.62}}, "Si_O_Si_bridges": 42, "oxygens_on_one_Si": 12, "O_O_bonds": 0}, "structure_from_the_learned_potentials": {"cell_angstrom": [10.5, 10.5, 30.0], "elements": "Si Si Si O O Si O Si O O O O O Si O Si O Si O O O Si O O Si O O O O O Si Si Si O Si Si O Si O O O O Si O Si O O O O O Si Si O O O Si Si O O O Si O O Si O O O O O O O O O O Hf O Hf Hf Hf O O Hf O O O O O O Hf Hf O Hf Hf O O Hf Hf O O Hf Hf Hf O O O Hf O Hf O Hf Hf O O O O O Hf O O Hf O O O O O O O O O O Hf O O O O O Hf O O Hf O O O Hf Sc O Sc B Sc B Sc O O O O O O B O O O O O Sc B O O O Sc O B B O O", "tags": "011111111000010101011101111100100011001111100111110000000001000010010111211122221121122112212122121221212111221211121122111121211211222121222221111111111111111111111111111111", "positions_angstrom": [[6.223, 4.49, 6.692], [6.037, 4.378, 9.795], [8.289, 2.487, 10.051], [4.823, 4.718, 13.015], [9.145, 7.325, 13.189], [1.558, 5.588, 10.768], [1.071, 4.887, 9.409], [0.119, 7.223, 12.562], [0.316, 8.464, 11.52], [4.187, 0.811, 6.041], [7.568, 8.087, 6.143], [6.368, 3.982, 8.22], [7.666, 4.291, 5.944], [7.723, 3.961, 15.327], [9.73, 7.758, 7.624], [4.145, 9.874, 11.412], [4.166, 2.169, 8.236], [7.067, 8.613, 15.78], [9.373, 4.705, 7.879], [0.702, 7.932, 16.752], [4.857, 1.785, 14.972], [3.821, 1.232, 13.801], [4.89, 8.663, 6.497], [0.245, 5.852, 11.687], [7.558, 7.47, 12.934], [5.862, 5.968, 10.129], [7.304, 7.826, 11.343], [7.797, 1.027, 10.669], [3.679, 10.112, 8.335], [10.27, 10.38, 7.352], [7.663, 0.403, 9.119], [9.988, 9.17, 8.366], [6.169, 7.696, 6.952], [6.127, 0.39, 8.517], [6.148, 7.583, 10.187], [3.942, 3.848, 11.931], [9.416, 6.224, 5.595], [9.2, 7.764, 6.09], [9.736, 3.199, 10.186], [2.61, 4.678, 11.584], [8.442, 4.888, 16.429], [2.601, 9.546, 11.098], [1.539, 8.536, 10.441], [8.571, 9.499, 9.043], [10.389, 3.931, 8.891], [4.999, 8.602, 10.806], [8.283, 1.816, 8.515], [7.297, 3.674, 10.527], [2.186, 7.039, 10.34], [7.002, 8.436, 14.126], [9.216, 4.729, 6.248], [3.746, 9.859, 6.715], [6.428, 7.874, 8.576], [5.076, 3.48, 6.087], [2.205, 9.547, 6.174], [0.645, 10.102, 6.019], [0.906, 2.618, 6.349], [0.977, 9.071, 8.986], [0.717, 1.18, 5.547], [4.752, 3.687, 10.53], [3.995, 2.358, 6.615], [5.842, 6.102, 6.654], [2.51, 2.918, 6.223], [4.596, 0.791, 8.998], [4.504, 0.735, 10.581], [0.59, 2.769, 7.969], [10.373, 3.712, 5.672], [3.62, 2.464, 12.719], [10.183, 8.895, 5.324], [6.221, 4.499, 14.851], [0.378, 3.141, 13.796], [7.606, 2.576, 16.208], [9.766, 4.628, 22.854], [6.973, 10.171, 16.241], [5.956, 1.378, 16.713], [4.565, 8.528, 20.836], [1.018, 0.493, 23.147], [6.266, 8.402, 24.244], [2.762, 3.155, 24.246], [6.266, 9.875, 22.855], [4.336, 3.252, 20.226], [9.72, 2.298, 20.605], [6.266, 1.903, 22.662], [9.771, 9.264, 19.178], [4.554, 5.789, 16.957], [4.514, 1.858, 24.619], [1.016, 1.863, 24.619], [4.538, 0.797, 20.947], [6.223, 2.34, 20.559], [9.766, 3.157, 24.247], [2.768, 9.878, 22.861], [9.861, 7.632, 20.555], [6.263, 3.154, 24.246], [7.976, 5.813, 20.867], [1.016, 7.111, 24.62], [9.769, 8.406, 24.248], [4.484, 10.033, 19.258], [2.766, 1.906, 22.661], [2.782, 5.667, 19.124], [4.516, 0.492, 23.146], [4.514, 5.74, 23.14], [8.014, 10.165, 19.398], [6.269, 7.152, 22.657], [4.668, 5.98, 20.896], [8.012, 1.859, 24.618], [9.789, 6.549, 16.763], [4.402, 0.217, 17.273], [2.704, 2.06, 20.597], [8.017, 7.109, 24.613], [1.015, 5.745, 23.144], [6.25, 7.465, 20.503], [1.012, 4.306, 24.673], [7.995, 0.808, 21.029], [5.092, 3.304, 17.42], [0.062, 2.142, 16.248], [4.515, 4.3, 24.668], [0.842, 5.028, 19.264], [0.929, 6.031, 21.037], [9.772, 1.908, 22.663], [2.767, 8.404, 24.246], [6.294, 9.121, 19.087], [7.98, 3.331, 21.223], [2.95, 8.754, 18.993], [0.073, 9.621, 15.184], [8.014, 4.301, 24.669], [8.009, 8.513, 20.797], [9.768, 9.878, 22.86], [9.246, 4.093, 19.494], [9.271, 1.442, 18.857], [6.265, 4.625, 22.854], [2.889, 7.321, 20.498], [2.697, 0.957, 18.979], [4.518, 7.107, 24.613], [2.765, 7.155, 22.66], [9.777, 7.157, 22.66], [0.935, 0.829, 20.975], [8.015, 5.74, 23.142], [1.165, 8.5, 20.751], [2.763, 4.628, 22.858], [8.016, 0.49, 23.146], [4.518, 9.548, 24.671], [8.015, 9.55, 24.672], [1.018, 9.554, 24.676], [4.802, 4.792, 18.885], [1.203, 9.917, 19.247], [0.258, 5.803, 15.104], [2.644, 1.11, 16.766], [7.974, 4.472, 20.272], [1.042, 3.877, 15.547], [5.987, 5.103, 13.593], [0.277, 0.952, 14.57], [1.412, 7.153, 13.578], [8.55, 3.784, 13.958], [2.445, 0.896, 14.617], [5.894, 6.612, 18.588], [8.35, 7.841, 16.385], [1.268, 10.187, 17.161], [0.665, 9.223, 16.324], [5.778, 7.768, 16.397], [0.33, 4.548, 17.389], [9.231, 1.53, 13.502], [6.418, 1.209, 18.869], [2.674, 3.092, 16.415], [4.166, 4.174, 15.753], [1.472, 6.144, 14.519], [1.108, 3.259, 20.214], [6.703, 4.155, 19.544], [4.311, 10.394, 12.953], [9.3, 3.012, 17.481], [6.816, 6.03, 13.12], [9.542, 2.828, 13.668], [5.443, 6.795, 17.26], [10.024, 6.575, 18.846], [2.522, 5.32, 14.836]]}, "structure_after_r2SCAN": {"cell_angstrom": [10.5, 10.5, 30.0], "elements": "Si Si Si O O Si O Si O O O O O Si O Si O Si O O O Si O O Si O O O O O Si Si Si O Si Si O Si O O O O Si O Si O O O O O Si Si O O O Si Si O O O Si O O Si O O O O O O O O O O Hf O Hf Hf Hf O O Hf O O O O O O Hf Hf O Hf Hf O O Hf Hf O O Hf Hf Hf O O O Hf O Hf O Hf Hf O O O O O Hf O O Hf O O O O O O O O O O Hf O O O O O Hf O O Hf O O O Hf Sc O Sc B Sc B Sc O O O O O O B O O O O O Sc B O O O Sc O B B O O", "tags": "011111111000010101011101111100100011001111100111110000000001000010010111211122221121122112212122121221212111221211121122111121211211222121222221111111111111111111111111111111", "positions_angstrom": [[6.223, 4.49, 6.692], [6.024, 4.353, 9.77], [8.273, 2.484, 10.03], [4.798, 4.815, 12.738], [9.155, 7.229, 13.131], [1.537, 5.598, 10.674], [1.087, 4.904, 9.307], [0.134, 7.178, 12.512], [0.35, 8.468, 11.534], [4.187, 0.811, 6.041], [7.568, 8.087, 6.143], [6.368, 3.982, 8.22], [7.666, 4.291, 5.944], [7.686, 3.568, 14.86], [9.73, 7.758, 7.624], [4.177, 9.793, 11.327], [4.166, 2.169, 8.236], [7.054, 8.343, 15.643], [9.373, 4.705, 7.879], [0.625, 7.53, 16.259], [4.802, 1.656, 14.73], [3.795, 1.13, 13.559], [4.89, 8.663, 6.497], [0.19, 5.87, 11.529], [7.582, 7.413, 12.851], [5.85, 5.931, 10.11], [7.338, 7.77, 11.272], [7.77, 1.032, 10.645], [3.679, 10.112, 8.335], [10.27, 10.38, 7.352], [7.661, 0.403, 9.107], [9.988, 9.17, 8.366], [6.169, 7.696, 6.952], [6.127, 0.39, 8.517], [6.162, 7.529, 10.151], [3.893, 3.842, 11.786], [9.416, 6.224, 5.595], [9.2, 7.764, 6.09], [9.72, 3.205, 10.179], [2.536, 4.628, 11.478], [8.414, 4.48, 15.962], [2.618, 9.539, 11.049], [1.545, 8.527, 10.423], [8.571, 9.499, 9.043], [10.389, 3.931, 8.891], [4.996, 8.515, 10.756], [8.285, 1.814, 8.495], [7.269, 3.655, 10.526], [2.2, 7.04, 10.292], [7.015, 8.429, 13.992], [9.216, 4.729, 6.248], [3.746, 9.859, 6.715], [6.428, 7.874, 8.576], [5.076, 3.48, 6.087], [2.205, 9.547, 6.174], [0.645, 10.102, 6.019], [0.906, 2.618, 6.349], [0.977, 9.071, 8.986], [0.717, 1.18, 5.547], [4.702, 3.643, 10.4], [3.995, 2.358, 6.615], [5.842, 6.102, 6.654], [2.51, 2.918, 6.223], [4.596, 0.791, 8.998], [4.529, 0.696, 10.571], [0.59, 2.769, 7.969], [10.373, 3.712, 5.672], [3.614, 2.454, 12.59], [10.183, 8.895, 5.324], [6.193, 4.147, 14.452], [0.343, 2.76, 13.341], [7.561, 2.177, 15.725], [9.654, 4.193, 22.366], [7.124, 9.817, 16.359], [5.896, 1.117, 16.442], [4.388, 8.132, 20.397], [0.905, 0.058, 22.659], [6.154, 7.967, 23.756], [2.65, 2.72, 23.758], [6.154, 9.44, 22.367], [4.217, 2.859, 19.77], [9.6, 1.848, 20.119], [6.153, 1.468, 22.173], [9.641, 8.824, 18.668], [4.534, 5.438, 16.534], [4.402, 1.424, 24.131], [0.904, 1.428, 24.131], [4.409, 0.391, 20.472], [6.126, 1.973, 20.134], [9.654, 2.722, 23.758], [2.655, 9.443, 22.372], [9.71, 7.203, 20.067], [6.151, 2.719, 23.758], [7.937, 5.402, 20.411], [0.904, 6.676, 24.132], [9.657, 7.971, 23.76], [4.308, 9.622, 18.799], [2.654, 1.471, 22.173], [2.681, 5.268, 18.658], [4.403, 0.057, 22.658], [4.401, 5.305, 22.652], [7.89, 9.767, 18.796], [6.157, 6.717, 22.169], [4.553, 5.578, 20.431], [7.9, 1.424, 24.129], [9.744, 6.124, 16.327], [4.335, -0.11, 16.826], [2.601, 1.649, 20.13], [7.905, 6.674, 24.125], [0.903, 5.31, 22.655], [6.114, 7.13, 20.066], [0.9, 3.871, 24.185], [7.911, 0.379, 20.508], [5.091, 2.948, 17.059], [0.052, 1.743, 15.791], [4.402, 3.865, 24.179], [0.761, 4.592, 18.807], [0.833, 5.608, 20.562], [9.66, 1.473, 22.175], [2.654, 7.969, 23.758], [6.115, 8.764, 18.689], [7.901, 2.921, 20.78], [2.812, 8.328, 18.504], [0.142, 9.194, 14.61], [7.902, 3.866, 24.181], [7.89, 8.112, 20.288], [9.656, 9.443, 22.371], [9.148, 3.66, 19.019], [9.196, 1.021, 18.342], [6.153, 4.19, 22.366], [2.736, 6.916, 20.023], [2.568, 0.534, 18.515], [4.405, 6.672, 24.125], [2.652, 6.72, 22.171], [9.664, 6.722, 22.172], [0.823, 0.398, 20.491], [7.902, 5.305, 22.654], [1.022, 8.085, 20.265], [2.65, 4.193, 22.37], [7.903, 0.055, 22.658], [4.406, 9.114, 24.183], [7.902, 9.115, 24.184], [0.906, 9.119, 24.188], [4.712, 4.444, 18.498], [1.044, 9.491, 18.753], [0.247, 5.39, 14.66], [2.531, 0.778, 16.382], [7.895, 4.063, 19.822], [1.028, 3.486, 15.1], [5.976, 5.014, 13.37], [0.245, 0.578, 14.092], [1.486, 6.945, 13.431], [8.511, 3.41, 13.495], [2.383, 0.73, 14.25], [5.841, 6.247, 18.189], [8.269, 7.409, 16.128], [1.191, 9.781, 16.662], [0.643, 8.813, 15.803], [5.696, 7.496, 16.072], [0.265, 4.134, 16.926], [9.189, 1.159, 13.054], [6.337, 0.892, 18.461], [2.628, 2.779, 16.123], [4.131, 3.794, 15.377], [1.498, 5.807, 14.21], [1.004, 2.826, 19.738], [6.601, 3.788, 19.143], [4.391, 10.281, 12.856], [9.251, 2.604, 17.005], [6.852, 5.981, 13.107], [9.509, 2.457, 13.215], [5.384, 6.458, 16.873], [9.961, 6.142, 18.377], [2.527, 4.948, 14.486]]}, "run_times": ["melt and quench of 2 cells with the learned potential PET-MAD, 64 runs (174 atoms): 3,039 to 5,379 s each on 4 vCPUs (AMD EPYC).", "r²SCAN relaxation, 127 runs (174 atoms): 98 to 826 s each on 16 vCPUs (AMD EPYC, Intel Xeon).", "HSE06 single point, 4 runs (174 atoms): 584 to 919 s each on 16 vCPUs (AMD EPYC, Intel Xeon)."]}